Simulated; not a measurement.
{"property": "capture of carriers at a defect's level", "host": "monoclinic HfO₂", "formula": "HfO2", "space_group": "P2_1/c", "defect": "N on a site of O next to an interstitial H", "symbol": "N_O–H_i", "level": "(-1/-2)", "lies_on": "site 1 of O's 2 kinds (4 Hf at a mean 2.20 Å in the crystal)", "method": "Every value is calculated by DFT, and not measured, in our plane-wave PAW DFT code. Each is under its method's name: the screened hybrid HSE06; DD-r²SCAN, which is r²SCAN with a share of 1/ε∞ = 0.22 of unscreened exact exchange; the middle-range hybrid HISS; or plain r²SCAN, whose gap is too narrow. The cell has 144 sites, on r²SCAN's lattice, with one mean-value k-point and smooth cutoffs centred on 510 eV (HSE06 and HISS) and 540 eV (DD-r²SCAN and r²SCAN). Each charge's start came from a search of many sites, shapes and spins in r²SCAN and HSE06, on an earlier build. HSE06 relaxed those starts. To find two states that a downhill path joins, one charge's structure is then given the other charge and relaxed. Each method relaxed both states at those spins, and followed each along the line through the minima, with closed shells kept unpolarised. Lower electronic states were searched for at both minima's structures, and not at the other points. The points take a looser SCF tolerance than the default, which moved a test's energy by under 0.2 meV. Where the carrier leaves its orbital on the defect, the difference of the two curves is extended as a straight line. Levels have Kumagai and Oba's correction (Phys. Rev. B 89, 195205), and count from that method's own band edges. The ions beyond the cell are added, as a second vibration that a point charge displaces, to the relaxation energies, Huang–Rhys factors, light, barriers and cross-sections. Cross-sections follow Alkauskas, Yan and Van de Walle (Phys. Rev. B 90, 075202), on each method's anharmonic curves. All take HSE06's electron–phonon coupling with the bands within 26 meV of the edge, uncorrected for the cell's charge, and a point charge's Sommerfeld factor at HSE06's harmonic mean mass. That analysis is by our own code. There is no spin–orbit coupling, dispersion term, vibrational entropy or narrowing of the gap by vibrations.", "lab_check": {"result": "This kind missed most of the marks that were set before it was compared with measurements. Only its levels passed. The figures are HSE06's, mostly for Si, Ge and GaN, and no gate oxide or silicon nitride was checked.", "levels": "Passed in HSE06 and DD-r²SCAN, and missed in the other two. 55 of 57 were found, and missed by 0.13 eV on average (10% of the gap), and by up to 0.67. DD-r²SCAN's missed by 0.13, HISS's by 0.18 and r²SCAN's by 0.28. Differences within a host missed by 0.14 eV, which is 90% of their mean size, though those over 0.2 eV had the right sign in 93% of pairs. The only three in oxides (Ga₂O₃ and ZnO) were all about 0.4 eV too shallow (34 to 71% of their depth). HSE06's gaps of GaN and AlN are 8% too narrow, and the other hybrids' 5 to 16% too wide. Oxides' gaps may be further off.", "relaxation_energies": "Missed. 20 were too large by 0.17 eV on average (53% of the measured mean), as an offset and not a factor, and the other hybrids' were larger still. In GaN about 0.07 eV of that comes from how the measured ones are defined. Changes within a host were good to 28%, and those over 0.1 eV had the right sign in 96% of pairs. Ten phonon energies were 37% too low, largely as they leave out the ions beyond the cell.", "light": "Missed. All 16 energies were too low, by 0.45 eV on average (17%; DD-r²SCAN's missed by 12% and HISS's by 11%) and by up to 1.3 in ZnO, though changes over 0.2 eV within a host all had the right sign. Ten widths in GaN were within 11% on average, but their order was unreliable.", "cross_sections": "Missed badly. 30 of 44 got a value. The 16 that release under three times their relaxation energy were off by a median factor of 10, and by up to 10⁵. The other 14 were off by a median factor of about 6,000, and by up to 10¹⁰ or more, nearly all too low, as were all 7 at attractive centres.", "barriers": "Missed. The cross-sections' own had a value for only 11, which missed by 0.02 eV on average, or as much as their size. Of the 16 classical barriers on the curves, 8 were under 0.1 eV, and the rest were 0.12 to 2.3 eV. So a high barrier or a small cross-section here doesn't show that the real capture is slow."}, "known_error": "A random sample, of 69 levels of 25 defects, was repeated in HSE06 in a cell about twice as large, at one k-point. In gaps over 2 eV the levels moved by 0.3% of the gap on average, the relaxation energies by 1.5% of their mean and the barriers by 5% of theirs. In narrower gaps those were 1.3%, 7% and 27%, the last mostly in a few cases. Cross-sections typically moved under twofold, but at worst by over 10⁵ (in Ge). By the later, fuller set of those repeats, about one in nine distances between the minima, and one in seven Huang–Rhys factors, moved by 10% or more. Searching 26 crossings in all coordinates changed their barriers by about 20% of their mean, and lowered 5 by over 0.1 eV. In a small cell, VASP's HSE06 repeated 172 sums of the two relaxation energies to 0.3% of their mean in the wider gaps, and to 0.5% in the narrower. In one more it ended in another electronic state, and was 55% higher. A barrier that rests on an extended curve is rough. Searching 61 defects again, with three times the random moves, found a lower state at 7 of their 183 stable charges (4%).", "definitions": "Q is the mass-weighted distance along the straight line from the higher charge's minimum (x = 0) to the lower's (x = 1). A charge's relaxation energy is its energy at the other's structure above its own minimum. Its phonon energy is from the cell's curvature along Q about that minimum, and its Huang–Rhys factor counts the phonons in its relaxation. A barrier on the curves is the least classical energy at which the two states meet, with the carrier at its band's edge. Tunnelling or a crossing off the line can make a real activation energy far lower, and a repulsive centre's field adds to it. Marcus's is (released − λ)²/4λ, for the mean relaxation energy λ, where the two are within twofold. A capture is inverted if it releases more than the final charge's relaxation energy. Light's energies are vertical ones, between the level and that band's edge. They're given where they lie in the gap and both charges keep the carrier on the defect, and don't show that it glows. A width is at half height, for a Gaussian. It takes one vibration along the line for all those in the cell, and so is narrower than they would give wherever soft and stiff ones both take part. A cross-section is for direct capture by many phonons alone, into one final structure, and is the coefficient over √(3kT/m), with the density-of-states mass. It leaves out capture through excited or hydrogen-like states, other vibrations, Auger capture and light, so a real one can be far larger. The carrier is taken to be in its band, though many oxides trap holes by themselves. A host's atom between the sites, with an empty site beside it, has sometimes just swung aside by about 1 Å, with its bonds whole. A small v is a vacancy.", "notes_with_values_in_HSE06_unless_they_name_another_method": ["In this host HSE06 traps a hole with no defect, about 0.11 eV from its band's edge. So a defect binds one only by as much as its level is deeper than that.", "Some of these results are doubtful; see the notes after them."], "band_gap_eV": {"HSE06": 5.72, "DD-r²SCAN": 6.58, "HISS": 6.58, "r²SCAN": 4.59}, "level_above_valence_band_eV": {"HSE06": 2.82, "DD-r²SCAN": 3.33, "HISS": 3.44, "r²SCAN": 2.13}, "distance_between_the_minima_u½Å": {"HSE06": 3.62, "DD-r²SCAN": 3.66, "HISS": 3.68, "r²SCAN": 3.62}, "longest_move_of_an_atom_Å": {"HSE06": 0.55, "DD-r²SCAN": 0.55, "HISS": 0.62, "r²SCAN": 0.51}, "part_of_each_relaxation_energy_from_ions_beyond_the_cell_eV": 0.28, "states": [{"charge": -1, "net_spin_μB": 1, "structure_in_HSE06": "One H lies between the sites, with 1 O at 1.79 Å and 1 Hf at 2.13 Å. One N lies on a 4-fold site of O, with 4 Hf at 2.10 to 2.17 Å and 4 O at 2.57 to 2.71 Å. Those two atoms are 3.24 Å apart.", "relaxation_energy_eV": {"HSE06": 1.64, "DD-r²SCAN": 1.76, "HISS": 1.87, "r²SCAN": 1.48}, "phonon_energy_meV": {"HSE06": 30, "DD-r²SCAN": 31, "HISS": 32, "r²SCAN": 28}, "Huang_Rhys_factor": {"HSE06": 49.0, "DD-r²SCAN": 51.0, "HISS": 53.0, "r²SCAN": 45.0}}, {"charge": -2, "net_spin_μB": 0, "structure_in_HSE06": "One H lies between the sites, with 2 Hf at 1.99 Å and 4 O at 2.15 to 2.25 Å. One N lies on a 4-fold site of O, with 4 Hf at 2.11 to 2.18 Å and 4 O at 2.57 to 2.74 Å. Those two atoms are 3.62 Å apart.", "relaxation_energy_eV": {"HSE06": 2.03, "DD-r²SCAN": 2.09, "HISS": 2.15, "r²SCAN": 1.92}, "phonon_energy_meV": {"HSE06": 39, "DD-r²SCAN": 39, "HISS": 41, "r²SCAN": 37}, "Huang_Rhys_factor": {"HSE06": 49.0, "DD-r²SCAN": 50.0, "HISS": 49.0, "r²SCAN": 47.0}}], "electron_capture": {"reaction": "N_O–H_i(-1) + e⁻ → N_O–H_i(-2)", "centre": "repulsive", "energy_released_eV": {"HSE06": 2.9, "DD-r²SCAN": 3.25, "HISS": 3.14, "r²SCAN": 2.46}, "barrier_on_the_curves_eV": {"r²SCAN": 0.05}, "Marcus's_barrier_eV": {"HSE06": 0.15, "DD-r²SCAN": 0.23, "HISS": 0.16, "r²SCAN": 0.08}, "emitted_light_eV": {"HSE06": 0.86, "DD-r²SCAN": 1.16, "HISS": 0.99, "r²SCAN": 0.54}, "its_width_at_0_K_eV": {"HSE06": 0.61, "DD-r²SCAN": 0.61, "HISS": 0.61}, "absorbed_light_that_frees_the_carrier_eV": {"HSE06": 4.54, "DD-r²SCAN": 5.01, "HISS": 5.01, "r²SCAN": 3.94}, "doubts_on_the_cross_section": "With the coupling at N_O–H_i(-1) instead, HSE06 gives 1.7e-20 cm².", "direct_multiphonon_cross_section_at_300_K_cm²": {"HSE06": 2.1e-18, "DD-r²SCAN": 1.3e-19, "HISS": 6.7e-19, "r²SCAN": 1.7e-17}, "its_range_among_the_hybrids_in_decades": 1.2, "in_HSE06": {"coupling_eV_per_u½Å": 0.015, "coupling_taken_at": "N_O–H_i(-2)", "Sommerfeld_factor_at_300_K": 0.009, "coefficient_at_300_K_cm³_per_s": 1.9e-11, "cross_section_cm²": {"150 K": 1.9e-19, "450 K": 8e-18}, "its_activation_energy_near_300_K_eV": 0.09}}, "hole_capture": {"reaction": "N_O–H_i(-2) + h⁺ → N_O–H_i(-1)", "centre": "attractive", "energy_released_eV": {"HSE06": 2.82, "DD-r²SCAN": 3.33, "HISS": 3.44, "r²SCAN": 2.13}, "barrier_rests_on_an_extended_curve_in": "HSE06, DD-r²SCAN, HISS and r²SCAN", "barrier_on_the_curves_eV": {"HSE06": "0.3 to 0.4, by where the extension begins"}, "Marcus's_barrier_eV": {"HSE06": 0.13, "DD-r²SCAN": 0.26, "HISS": 0.25, "r²SCAN": 0.03}, "emitted_light_eV": {"HSE06": 1.18, "DD-r²SCAN": 1.57, "HISS": 1.57, "r²SCAN": 0.65}, "its_width_at_0_K_eV": {"HSE06": 0.55, "DD-r²SCAN": 0.57, "HISS": 0.59, "r²SCAN": 0.5}, "absorbed_light_that_frees_the_carrier_eV": {"HSE06": 4.86, "DD-r²SCAN": 5.42, "HISS": 5.59, "r²SCAN": 4.05}, "doubts_on_the_cross_section": "An attractive centre often captures much faster through its hydrogen-like states. A value over 1.4e-14 cm² passes what s-wave scattering allows at 300 K, so it only shows that the capture is very fast.", "direct_multiphonon_cross_section_at_300_K_cm²": {"DD-r²SCAN": 5.2e-19, "HISS": 1.2e-18, "r²SCAN": 2.3e-14}, "its_range_among_the_hybrids_in_decades": 0.4, "in_HSE06": {"coupling_eV_per_u½Å": 0.017, "coupling_taken_at": "N_O–H_i(-1)", "Sommerfeld_factor_at_300_K": 30.0}}, "agreement_between_methods": {"the_level_lies": {"in the gap's lower half": "HSE06 and r²SCAN", "in the gap's upper half": "DD-r²SCAN and HISS"}, "the_lower_barrier_on_the_curves_is": {"the electron's": "DD-r²SCAN, HISS and r²SCAN"}, "the_electron's_capture_is": {"inverted": "HSE06, DD-r²SCAN, HISS and r²SCAN"}, "the_hole's_capture_is": {"inverted": "HSE06, DD-r²SCAN, HISS and r²SCAN"}, "range_of_λ_among_the_hybrids_as_percent_of_its_mean": 9}, "atoms_in_HSE06": {"orbital_that_takes_the_carrier": "By Löwdin's projections at x = 0.4 and one k-point, which can make like atoms differ, it has 39% on H1 (mostly s), 14% on Hf3 (mostly d), 13% on O1 (mostly p) and 6% on O3 (mostly p), and 2% on the half of the atoms that is furthest from the defect.", "bonds_and_near_distances_that_change_most_Å_from_-1_to_-2": ["Hf6–H1 2.496 → 1.990", "Hf7–H1 3.007 → 2.510", "Hf3–H1 2.131 → 1.985", "Hf8–O5 2.219 → 2.087", "Hf6–O8 2.136 → 2.265", "Hf6–O7 2.226 → 2.344"], "columns": "atom | place at x = 0, in Å from the defect's middle | move to x = 1, in Å | moments at x = 0 and 1, in μB | Bader charges likewise", "nearest_atoms": ["H1 | 1.50 -0.60 0.15 | 0.48 0.26 0.11 | 0.38 0.00 | -0.04 -0.53", "N1 | -1.50 0.60 -0.15 | 0.00 0.01 0.00 | 0.00 0.00 | -1.79 -1.80", "O1 | 0.84 0.25 1.59 | -0.18 0.17 0.20 | 0.15 0.00 | -1.32 -1.35", "Hf1 | -0.90 -0.84 1.25 | 0.03 0.03 0.02 | 0.02 0.00 | 2.71 2.71", "Hf2 | -3.03 1.69 0.83 | 0.00 0.00 0.01 | 0.00 0.00 | 2.71 2.71", "Hf3 | 2.47 -0.44 -1.74 | 0.01 0.01 0.08 | 0.14 0.00 | 2.71 2.69", "Hf4 | -0.46 2.11 -1.30 | 0.00 0.02 -0.01 | 0.01 0.00 | 2.73 2.72", "Hf5 | -2.60 -0.41 -1.73 | 0.01 0.00 0.00 | 0.00 0.00 | 2.72 2.72", "O2 | 0.32 -2.38 0.57 | 0.01 0.03 0.00 | 0.04 0.00 | -1.36 -1.37", "O3 | 1.37 1.19 -1.12 | 0.02 0.07 -0.09 | 0.07 0.00 | -1.35 -1.35", "O4 | 3.19 -1.95 -0.36 | 0.03 -0.05 -0.02 | 0.05 0.00 | -1.40 -1.40", "O5 | 3.65 0.61 -0.13 | 0.19 0.06 -0.05 | 0.03 0.00 | -1.41 -1.40", "Hf6 | 2.05 1.74 0.82 | -0.04 -0.15 -0.06 | 0.02 0.00 | 2.77 2.70", "O6 | 0.76 -1.53 -2.05 | 0.00 0.03 0.03 | 0.02 0.00 | -1.36 -1.37", "Hf7 | 4.27 -0.87 1.28 | -0.05 0.02 -0.03 | 0.01 0.00 | 2.77 2.76", "O7 | 3.15 3.28 -0.35 | 0.01 0.01 -0.01 | 0.00 0.00 | -1.41 -1.41", "Hf8 | 4.70 2.15 -1.33 | 0.01 0.01 -0.02 | 0.00 0.00 | 2.77 2.76", "O8 | 2.71 3.19 2.25 | 0.01 -0.04 -0.01 | 0.00 0.00 | -1.41 -1.41"]}, "curves_in_HSE06": {"columns": "x | Q in u½Å | the cell's energy in eV above its own minimum, of N_O–H_i(-1) | of N_O–H_i(-2). Brackets mark a point that the curve leaves out, as one charge's electrons are changing their state there or before it, and a dash one that wasn't obtained.", "points": ["-1.32 | -4.76 | 2.582 | –", "-0.97 | -3.52 | 1.404 | (4.749)", "-0.65 | -2.35 | 0.612 | 3.670", "-0.32 | -1.16 | 0.145 | 2.681", "0.00 | 0.00 | 0.000 | 1.748", "0.20 | 0.72 | 0.054 | 1.203", "0.40 | 1.45 | 0.216 | 0.722", "0.60 | 2.17 | 0.486 | 0.340", "0.80 | 2.89 | 0.866 | 0.089", "1.00 | 3.62 | 1.357 | 0.000", "1.25 | 4.53 | (2.121) | 0.158", "1.49 | 5.38 | (2.674) | 0.613", "1.73 | 6.25 | – | 1.407", "1.98 | 7.15 | – | 2.597"]}, "host_crystal": {"primitive_cell_Å": ["5.1136 0.0000 -0.0068", "0.0000 5.1816 0.0000", "-0.8647 0.0000 5.2237"], "supercell_matrix": [[-1, 2, -1], [1, 2, 1], [2, -1, -1]], "nearest_image_Å": 12.4, "means_over_directions_in_r²SCAN": {"optical_permittivity": 4.55, "static_permittivity": 17.6, "mean_longitudinal_optical_phonon_meV": 83}, "masses_of_one_band_and_valley_in_HSE06": {"electron": {"density_of_states": 1.6, "harmonic_mean": 1.3}, "hole": {"density_of_states": 3.1, "harmonic_mean": 2.7}}}, "notes_on_the_results": {"notes_with_values_in_HSE06_unless_they_name_another_method": ["This N_O–H_i(-1) lies 0.59 eV above the lowest that was found at that charge, which lies on site 2 of O's 2 kinds (3 Hf at a mean 2.08 Å in the crystal). The level between the two charges' lowest states, which needs a change of site, is at 3.41 eV from the valence band's edge.", "N_O–H_i(-1) is never the lowest charge (a negative U), by at least 1.18 eV: 0 and -2 are equal at 4.59 eV from the valence band's edge, though their lowest states and its own aren't all on one kind of site.", "In the search for starts this pair at -2 lay above its separated parts at every Fermi level, so there it isn't bound, and would last only while they can't move.", "In HSE06 the range of the hole's barrier includes an extension from a point at which two orbitals seem to mix, which tends to be too high.", "In HISS an atom moves by over 0.6 Å, so one straight vibration describes the change only roughly."]}, "run_times": ["HSE06 relaxation and search for lower electronic states in our DFT code, 4 runs (145 atoms): 31 to 45 s each on one H200.", "HSE06 in our DFT code: both charges' relaxations, the points of both curves, and the searches for lower electronic states (145 atoms): 219 s on one H200.", "HSE06 relaxation of the perfect supercell, and band edges in the primitive cell, in our DFT code (144 atoms): 19 s on one H200.", "HSE06 electron–phonon couplings with the band edges in our DFT code (145 atoms): 184 s on one H200.", "DD-r²SCAN in our DFT code: both charges' relaxations, the points of both curves, and the searches for lower electronic states (145 atoms): 296 s on one H200.", "DD-r²SCAN relaxation of the perfect supercell, and band edges in the primitive cell, in our DFT code (144 atoms): 17 s on one H200.", "HISS in our DFT code: both charges' relaxations, the points of both curves, and the searches for lower electronic states (145 atoms): 343 s on one H200.", "HISS relaxation of the perfect supercell, and band edges in the primitive cell, in our DFT code (144 atoms): 49 s on one H200.", "r²SCAN in our DFT code: both charges' relaxations, the points of both curves, and the searches for lower electronic states (145 atoms): 1,129 s on 32 vCPUs (AMD EPYC).", "r²SCAN relaxation of the perfect supercell, and band edges in the primitive cell, in our DFT code (144 atoms): 20 s on 32 vCPUs (AMD EPYC)."]}